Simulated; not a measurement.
{"formula": "C8H10Cl2O2Ru", "space_group": "P-1", "property": "refractive index and optical absorption", "method": {"name": "r²SCAN+rVV10 by independent particles, moved to HSE06's gap, without excitons, local fields, phonons or spin–orbit coupling", "program": "dft", "known_error": "In our tests on three crystals of molecules or rare-gas atoms the refractive index was 6 to 9% too high, partly because their relaxed cells are denser than the measured ones."}, "notes": ["If this gap lies between the filled and the empty d levels of Ru, excitations within that shell can absorb light far below it.", "The onsets rest on HSE06's gap, which is too narrow in such crystals, and leave out excitons, which lower a real edge and so take back much of that error, or reverse it. In our two tests, that gap lay 0.3 and 0.4 eV above the measured edge of absorption.", "Coordinates of k are in the reciprocal axes of the conventional cell.", "The remaining notes are on the crystal's structure and ground state.", "In a crystal of molecules, the gap in r²SCAN+rVV10 was typically 35 to 45% narrower than by G₀W₀ in our tests."], "structure": {"cell": {"a": 5.94, "b": 9.633, "c": 9.606, "alpha": 115.67, "beta": 108.65, "gamma": 93.11}, "sites": [["Ru", "2i", 0.1107, 0.2176, 0.1062], ["H", "2i", 0.0072, 0.4931, 0.3592], ["H", "2i", 0.1626, 0.8226, 0.3216], ["H", "2i", 0.1217, 0.5372, 0.1495], ["H", "2i", 0.1845, 0.0928, 0.4307], ["H", "2i", 0.2159, 0.3411, 0.7729], ["H", "2i", 0.2236, 0.1401, 0.7156], ["H", "2i", 0.3859, 0.774, 0.848], ["H", "2i", 0.4395, 0.41, 0.053], ["H", "2i", 0.4543, 0.2334, 0.5976], ["H", "2i", 0.5095, 0.1815, 0.3606], ["C", "2i", 0.1481, 0.442, 0.3197], ["C", "2i", 0.1513, 0.2197, 0.6678], ["C", "2i", 0.217, 0.469, 0.2039], ["C", "2i", 0.2634, 0.3457, 0.3853], ["C", "2i", 0.2554, 0.2088, 0.5413], ["C", "2i", 0.3959, 0.3981, 0.149], ["C", "2i", 0.4345, 0.2664, 0.3246], ["C", "2i", 0.4987, 0.2947, 0.2078], ["O", "2i", 0.1073, 0.8217, 0.4066], ["O", "2i", 0.1832, 0.327, 0.4919], ["Cl", "2i", 0.1468, 0.9814, 0.8835], ["Cl", "2i", 0.2517, 0.7868, 0.1044]], "relaxed_in": "r²SCAN+rVV10", "starting_structure": "a measured one from the Crystallography Open Database"}, "values": {"refractive_index_at_long_wavelengths": 1.86, "electronic_permittivity": 3.45, "refractive_index_at_589_nm": 1.9, "refractive_index_at_589_nm_by_polarisation": {"at 25° from a": 1.84, "at 31° from c": 1.88, "at 64° from c": 1.99}, "birefringence_at_long_wavelengths": 0.121, "birefringence_at_589_nm": 0.146, "abbe_number": 26, "onset_of_direct_absorption_at_1_per_μm_eV": 3.82, "onset_above_band_gap_eV": 0.24, "onset_of_direct_absorption_at_10_per_μm_eV": 4.36, "direct_absorption_at_589_nm_per_μm": 0, "efficiency_of_an_ideal_solar_cell_0.5_μm_thick_by_direct_absorption_percent": 0.3}, "ground_state": {"method": "r²SCAN+rVV10", "program": "dft", "energy_above_hull_meV_per_atom": 176, "magnetic_order": "none"}, "notes_on_the_results": {"notes": ["Every transition is moved up by 1.22 eV, which makes the least direct gap 3.59 eV, as in HSE06. That is also its band gap.", "The transition across r²SCAN+rVV10's least direct gap, at the zone-boundary point k = (0, 0, 0.5), is forbidden or nearly so: its Kane energy 2|p|²/m is under 0.01 eV. The first transition at that point whose mean Kane energy is 1 eV or more lies 1.84 eV higher.", "Some polarisation reaches 1 per μm at 3.81 eV, and at 3.94 eV all of them do, a spread of 0.13 eV. The first polarisation lies at 46° from b and the last at 60° from b, 77° apart.", "Up to 11 eV, the mean ε₂, smoothed by 0.1 eV, has peaks of 1.2 at 4.5 eV, 4.3 at 5.8 eV, 3.9 at 7.7 eV and 2.6 at 8.9 eV."]}, "run_times": {"this_property": ["HSE06 single point with band energies (46 atoms, 24 k-points, bands at 4 k-points): 67 s on 32 vCPUs (Intel Xeon).", "r²SCAN+rVV10 single point with independent-particle optics (46 atoms, 45 k-points, 205 bands, k·p interpolation between the k-points): 67 s on 16 vCPUs (Intel Xeon).", "r²SCAN+rVV10 single point with independent-particle optics (46 atoms, 45 k-points, 1 k-point for the optics, 70 empty bands): 38 s on 16 vCPUs (Intel Xeon).", "Together these used 64 vCPU-minutes."]}}